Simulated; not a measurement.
{"material": "an amorphous solid of 80.0% TeO₂, 5.0% Li₂O, 15.0% Nb₂O₅ by moles", "nominal_atomic_percent": {"Li": 2.78, "Nb": 8.33, "O": 66.67, "Te": 22.22}, "how_its_cells_were_made": "The learned potential PET-MAD-S 1.6 cooled 6 melts of about 100 atoms (starting temperature 4000 to 4400 K) at 110 to 120 K/ps, with its pressure corrected to DFT's, to 45% of their starting temperature, and then to 300 K in a few ps. VASP, in r²SCAN+rVV10 without spin, then relaxed each glass's atoms and volume at 0 K. Springs kept the hot anions from pairing. So fast a quench leaves more disorder than a real glass has, and the composition may really crystallise or unmix.", "cell": "Number 4 of 6. One cell's values scatter about the glass's.", "atoms_in_the_cell": {"Li": 2, "Nb": 8, "O": 65, "Te": 22}, "structure": {"method": "A learned potential's quench, last relaxed in r²SCAN+rVV10 by our DFT code.", "cubic_cell_side_angstrom": 11.362, "positions_angstrom": {"Li": [[10.75, 10.92, 3.52], [2.85, 4.73, 0.73]], "Nb": [[3.39, 1.95, 6.46], [0.07, 2.32, 0.6], [0.21, 6.73, 10.28], [10.04, 0.35, 6.71], [9.65, 8.23, 7.64], [1.68, 4.26, 9.32], [8.94, 7.41, 3.91], [8.62, 0.54, 10.2]], "O": [[0.91, 10.06, 2.25], [6.79, 5.53, 7.16], [0.28, 10.59, 7.93], [1.27, 0.74, 0.45], [4.98, 1.44, 10.42], [11.32, 8.12, 6.7], [8.82, 6.23, 2.49], [4.33, 0.72, 5.22], [0.53, 2.94, 10.19], [5.93, 10.83, 2.88], [8.76, 3.81, 5.42], [10.28, 6.15, 4.83], [7.69, 2.27, 10.56], [1.49, 5.4, 10.91], [0.57, 5.53, 8.61], [3.19, 5.21, 8.26], [8.72, 9.92, 10.44], [10.57, 6.61, 0.66], [7.76, 8.81, 3.59], [10.36, 7.98, 9.35], [6.89, 3.82, 2.3], [7.73, 8.12, 8.36], [5.17, 6.17, 10.05], [3.07, 8.67, 2.34], [8.89, 3.54, 8.06], [2.64, 0.34, 7.43], [6.53, 2.58, 4.76], [8.49, 7.78, 5.94], [10.03, 1.17, 11.34], [10.27, 3.84, 1.2], [2.24, 2.71, 8.1], [3.4, 3.9, 10.4], [10.11, 1.18, 4.9], [4.03, 3.84, 6.09], [10.44, 8.53, 3.39], [7.04, 6.34, 4.5], [1.71, 7.82, 9.32], [2.65, 10.1, 10.9], [3.79, 6.63, 4.25], [4.57, 9.28, 4.79], [7.91, 7.24, 10.88], [2.29, 1.02, 3.0], [1.57, 5.16, 5.72], [9.48, 6.15, 7.58], [5.07, 1.68, 7.72], [1.61, 8.63, 4.6], [9.96, 5.22, 10.1], [5.58, 8.21, 0.54], [11.03, 1.6, 2.47], [9.27, 10.01, 7.04], [10.96, 3.62, 4.11], [4.23, 2.92, 2.93], [8.2, 1.22, 6.54], [0.02, 10.63, 5.44], [2.06, 2.11, 5.29], [5.9, 3.98, 11.11], [7.01, 0.06, 9.02], [9.59, 0.71, 8.67], [8.77, 0.13, 2.94], [1.17, 7.94, 0.36], [7.17, 0.21, 0.48], [1.74, 3.21, 1.41], [0.06, 1.65, 7.22], [5.41, 10.33, 7.08], [4.14, 6.02, 1.4]], "Te": [[9.58, 2.26, 3.48], [3.23, 5.59, 6.33], [2.81, 8.24, 10.82], [4.57, 7.97, 3.26], [9.17, 5.35, 0.75], [6.19, 2.03, 0.38], [7.22, 8.78, 10.1], [5.71, 10.79, 5.21], [1.22, 9.51, 6.35], [5.17, 0.1, 8.75], [0.98, 8.19, 2.88], [4.96, 4.33, 9.47], [2.43, 11.08, 1.48], [6.7, 7.11, 6.18], [5.74, 3.98, 3.7], [7.47, 2.94, 6.58], [10.65, 4.59, 5.74], [1.18, 0.9, 8.57], [5.8, 6.34, 0.61], [8.48, 5.2, 8.84], [7.56, 10.34, 2.09], [2.27, 2.89, 3.26]]}}, "density": {"method": "The volume that VASP's r²SCAN+rVV10 gave after the learned potential's quench.", "known_error": "It was 4% from the measured density (root mean square) in 45 oxide glasses and dense films.", "g_per_cm3": 5.21}, "thermal_conductivity": {"method": "Calculated by the harmonic theory of Allen and Feldman, in r²SCAN+rVV10 without spin, by our plane-wave PAW DFT code. That relaxed the cell's atoms again at its volume, to 0.003 eV/Å, and found its force constants by perturbation theory, at 500 eV and Γ. They were interpolated to 4×4×4 wavevectors, with the long-ranged forces of the Born charges. A mode's diffusivity sums its couplings to the others by the heat flux, and we gave that sum's delta function a Gaussian's standard deviation of 1 meV, which is four spacings of the lower half of the modes. The modes have Bose–Einstein statistics, and the structure is frozen at every temperature. Anharmonicity, the long free paths of sound waves, any electrons' heat and a film's interfaces are left out.", "known_error": "It usually reads low, and it failed its check on films. For about 55 bulk oxide glasses at room temperature, it gave a median 0.8 of the measured value, and 0.65 to 1.1 for eight in ten. About a quarter of those were measured as diffusivities, which we multiplied by our own heat capacities. For 19 oxide and nitride films the median was 0.8 too, but that range was 0.5 to 1.6, and it predicted the changes between one laboratory's films no better than assuming none. In–Zn and In–Ga–Zn oxides read 0.45 to 0.75, and no oxide of Hf or Zr could be checked. Other temperatures are nearly unchecked, and the cold values can be much lower still, as Si₃N₄'s was at 100 K.", "at_300_k_w_per_m_k": 0.594, "along_x_y_and_z_at_300_k_w_per_m_k": [0.518, 0.609, 0.655], "by_temperature_w_per_m_k": {"100 K": 0.33, "150 K": 0.432, "200 K": 0.504, "250 K": 0.556, "300 K": 0.594, "400 K": 0.642, "500 K": 0.67, "600 K": 0.686}}, "dielectric_response": {"method": "Perturbation theory in r²SCAN+rVV10 by our DFT code, on a shifted 2×2×2 mesh, with the ions' part from the harmonic modes at Γ. One soft mode can dominate that part in a cell.", "known_error": "These weren't themselves checked against measurements. In 356 oxide cells both constants were a median 2% above those of a method in VASP, whose static constant erred by about 25% against measured oxides. That one was 1.6 to 1.8 times too high for five of nine films with much La or Zr, and only 0.4 to 0.6 of the four highest measured constants, those of Nb₂O₅, SrTa₂O₆, LaLuO₃ and a bismuth borate.", "electronic_dielectric_constant": 4.71, "static_dielectric_constant": 28.5, "mean_born_charges_e": {"Li": 1.17, "Nb": 6.73, "O": -2.35, "Te": 4.4}}, "run_times": ["r²SCAN+rVV10 relaxation, perturbation theory with a field and Allen–Feldman sums in our DFT code (97 atoms): 734 s on 16 vCPUs (Intel Xeon)."]}